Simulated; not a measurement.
{"formula": "ErHP4O12", "space_group": "P2_1/c", "property": "orbital make-up of the electronic states", "method": {"name": "r²SCAN, with Löwdin's projections of the states", "program": "our DFT code", "known_error": "In our tests on 61 crystals, our DFT code and VASP agreed within 0.05 eV on a centre and 1 point on a share nine times in ten, but another choice of orbitals often changes a share by 10 to 60% of itself, and typically moves a centre by 0.1 eV, or by 0.3 for an early metal's d and 0.7 for a metal's p."}, "notes": ["Our DFT code projects the states on free atoms' orbitals, made orthogonal by Löwdin's method, and our own script averages over energy, so counts and shares are approximate.", "A shell's centre is the mean energy of the middle 80% of its filled states, over all its element's atoms, and its marks are the means around their 10% and 90% points. Its count includes its share of the bonds, so a formally empty shell has one too.", "What a shell has below the lowest energy that is counted, as in the 2s bands of N, O and F, is left out, so its count can be short.", "Energies are from the valence-band top, and states are counted down to −12 eV. A shell may have gaps between its marks, so its centre is a mean and needn't be a level. Weight in a distant band can pull a mark far out, and the centre too.", "The shares of the highest filled and the lowest empty state are means over any states that are degenerate with them. Those within 0.3 eV can differ, since a flatter band nearby can outweigh that state.", "The d shell of Er is wide enough to take in part of the neighbours' states, so its weight in the filled states can be too high.", "The remaining notes are on the crystal's structure and ground state.", "Er is calculated as trivalent, with its 4f electrons held in the core, so their moment and levels are left out. Its PAW file is pslibrary's, regenerated with an added f projector that was set by agreement with VASP.", "The gap in r²SCAN is usually too narrow, but the 4f levels that are left out, above all Pr's and Tb's, can really lie inside a wide gap, and make the real one narrower still."], "caution": "Some of these results are doubtful; see the notes after them.", "structure": {"cell": {"a": 13.615, "b": 7.111, "c": 9.575, "beta": 101.13}, "sites": [["Er", "4e", 0.2304, 0.0558, 0.0603], ["H", "4e", 0.2896, 0.6375, 0.9432], ["P", "4e", 0.0954, 0.1052, 0.7133], ["P", "4e", 0.1127, 0.7146, 0.794], ["P", "4e", 0.3981, 0.1528, 0.8103], ["P", "4e", 0.4009, 0.6782, 0.1248], ["O", "4e", 0.0141, 0.6786, 0.856], ["O", "4e", 0.0829, 0.6166, 0.1855], ["O", "4e", 0.1163, 0.1405, 0.8696], ["O", "4e", 0.1357, 0.5505, 0.7093], ["O", "4e", 0.1648, 0.1753, 0.6237], ["O", "4e", 0.1914, 0.7254, 0.4183], ["O", "4e", 0.3336, 0.6838, 0.6729], ["O", "4e", 0.336, 0.0806, 0.9093], ["O", "4e", 0.3584, 0.208, 0.1992], ["O", "4e", 0.3545, 0.5745, 0.9863], ["O", "4e", 0.4433, 0.5245, 0.2381], ["O", "4e", 0.4998, 0.2305, 0.9066]], "relaxed_in": "r²SCAN", "starting_structure": "a calculated one from the Materials Project"}, "values": {"filled_shells": {"Er 5d": {"electrons_per_atom": 1.1, "centre_eV": -3.42, "lower_mark_eV": -5.8, "upper_mark_eV": -1.0}, "H 1s": {"electrons_per_atom": 0.4, "centre_eV": -7.27, "lower_mark_eV": -9.5, "upper_mark_eV": -4.2}, "P 3p": {"electrons_per_atom": 1.1, "centre_eV": -5.68, "lower_mark_eV": -9.9, "upper_mark_eV": -1.9}, "O 2p": {"electrons_per_atom": 5.0, "centre_eV": -2.84, "lower_mark_eV": -7.2, "upper_mark_eV": -0.5}}, "shares_within_0.3_eV_of_the_valence_band_top_percent": {"O 2p": 96, "P 3p": 1, "the rest": 2}, "shares_within_0.3_eV_of_the_conduction_band_bottom_percent": {"O 2p": 6, "H 1s": 6, "P 3p": 1, "Er 5d": 1, "the rest": 86}, "shares_of_the_highest_filled_state_percent": {"O 2p": 97, "P 3p": 1, "the rest": 2}, "shares_of_the_lowest_empty_state_percent": {"H 1s": 6, "O 2p": 5, "Er 5d": 1, "the rest": 89}}, "ground_state": {"method": "r²SCAN", "program": "our DFT code", "energy_above_hull_meV_per_atom": 0, "magnetic_order_without_4f_moments": "none"}, "notes_on_the_results": {"notes": ["The rest of the states lies in shells that aren't named, such as most elements' outer s, or in no orbital, as between the atoms. At the conduction-band bottom it is so large that the named shells are a poor description. Most metals' empty p shells aren't projected on, so their neighbours' counts and shares take in part of that weight."]}, "run_times": {"this_property": ["Our DFT code, r²SCAN single point with density of states (72 atoms, 36 k-points, 240-point k-mesh for the density of states): 8.5 min on 16 vCPUs (Intel Xeon)."]}}